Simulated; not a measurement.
{"formula": "MgCoGa", "space_group": "Pmmm", "property": "magnetic ground state among collinear orders", "method": {"name": "r²SCAN", "program": "dft", "known_error": "On metals of V to Ni other than oxides and halides in our tests, it told rightly whether a magnet has a net moment or is an antiferromagnet in 82 of 96, made strong magnets' net moments 14% too large on average, and gave moments to 13 of 22 that have no magnetic order. Its competing phases and elements may have used any of our builds. Put on one zero, their energies agreed within 0.13 meV per atom in nine of ten, but about one magnetic run in fifty ended in another state."}, "notes": ["The moments are spins alone, and a site's is that within a sphere whose radius is about 0.4 of its atom's shortest bond.", "r²SCAN puts the magnetic metals Cr, Fe and Co too low in energy beside many of their compounds, so one that has been made can seem unstable, most of all where that element is among its competing phases.", "Plain r²SCAN's moments in the antiferromagnetic metals that we tested were about right where the measured ones are large, but 1 to 2 μB too high where those are about 2 μB or less. Plain r²SCAN also gives moments, small or large, to many metals that have no magnetic order."], "caution": "Some of these results are doubtful; see the notes after them.", "structure": {"cell": {"a": 2.776, "b": 3.92, "c": 4.528}, "sites": [["Mg", "1a", 0, 0, 0], ["Co", "1d", 0.5, 0, 0.5], ["Ga", "1g", 0, 0.5, 0.5]], "relaxed_in": "r²SCAN", "starting_structure": "a calculated one from the Alexandria database"}, "values": {"magnetic_order": "antiferromagnetic", "kind_of_order_is_decided_in_this_method": true, "net_moment_μB_per_formula_unit": 0.0, "site_moments_μB": {"Co": [1.25, -1.25]}, "list_of_orders": [{"order": "the ground state's order (spins opposed in all of the Co–Co pairs at 2.74 Å, all at 3.93 Å and all at 4.48 Å)", "energy_meV_per_magnetic_atom": -105}, {"order": "spins opposed in all of the Co–Co pairs at 2.74 Å, all at 3.93 Å and half at 4.48 Å (1.0 μB on Co)", "energy_meV_per_magnetic_atom": -33}, {"order": "spins opposed in all of the Co–Co pairs at 2.74 Å, all at 3.93 Å and none at 4.48 Å (0.7 μB on Co)", "energy_meV_per_magnetic_atom": -13.6}, {"order": "no moments", "energy_meV_per_magnetic_atom": 0}]}, "ground_state": {"method": "r²SCAN", "program": "dft", "energy_above_hull_meV_per_atom": 92}, "notes_on_the_results": {"notes": ["By their coarse meshes of k-points, the list's energies can be several meV off.", "The crystal lies 92 meV per atom above another structure of this formula, one from OQMD in space group Imma.", "Spins are opposed in all of the Co–Co pairs at 2.78 Å and in all at 3.92 Å. The spins form alternating (111) layers, 2.0 Å apart.", "This is the lowest state found from 11 collinear starts. The list's distances and energies, per Co, are from rougher runs with fewer k-points, on the structure relaxed from parallel spins. With the two compared states relaxed and with the full k-points, this state lies 114 meV per Co below the state without moments. The list leaves out further states, from +21 up."]}}